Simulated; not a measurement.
{"formula": "Na9Sn4", "space_group": "P6_3/mmc", "property": "Bader charges", "method": {"name": "r²SCAN, with Bader's analysis of the density", "program": "our DFT code", "known_error": "In our tests on over 100 crystals, our DFT code's and VASP's mean charges of an element differed by 0.01 e in the median, and by about 0.3 e at most, in perchlorates, where our DFT code's match a calculation with all the electrons."}, "notes": ["Sites are numbered by element in the order of the structure's list, and are given only where an element's atoms differ by 0.05 e or more.", "A Bader charge is not an oxidation state: in a salt it's usually smaller, and in an alloy it also counts how the atoms share the space.", "Our own script averages the atoms' charges, and gives any maximum of the density on a bond between two like atoms of a non-metal or metalloid to those atoms.", "Electrons between the atoms, as in an electride, count as an atom's unless the density has a maximum there.", "The values leave out spin–orbit coupling."], "values": {"mean_charges_e": {"Na": 0.76, "Sn": -1.7}, "charges_of_unlike_sites_e": {"Sn1": -1.75, "Sn2": -1.65}, "mean_basin_volumes_Å3": {"Na": 11.8, "Sn": 64.3}}, "structure": {"cell": {"a": 5.392, "c": 28.832}, "sites": [["Na", "2c", "1/3", "2/3", 0.25], ["Na", "4e", 0, 0, 0.1799], ["Na", "4f", "1/3", "2/3", 0.0179], ["Na", "4f", "1/3", "2/3", 0.1337], ["Na", "4f", "1/3", "2/3", 0.5927], ["Sn", "4e", 0, 0, 0.0513], ["Sn", "4f", "1/3", "2/3", 0.7013]], "relaxed_in": "r²SCAN", "starting_structure": "a calculated one from the Materials Project"}, "ground_state": {"method": "r²SCAN", "program": "our DFT code", "energy_above_hull_meV_per_atom": 0, "magnetic_order": "none"}, "run_times": {"this_property": ["Our DFT code, r²SCAN single point with Bader charges (26 atoms, 162 k-points): 20 s on 16 vCPUs (AMD EPYC)."]}}